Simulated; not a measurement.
{"material": "amorphous C₅₃H₄₇ at 1.947 g/cm³", "family": "covalent amorphous films", "design": {"base": "C", "second": "H", "second_percent": 47, "third": null, "third_percent": 0, "fourth": null, "fourth_percent": 0, "packing": 84}, "nominal_atomic_percent": {"C": 53.0, "H": 47.0}, "method": "One cell of this glass, which learned potentials quenched from the melt and DFT then relaxed. One cell's values scatter about the glass's. Springs hindered gas molecules from forming while it was hot, and where there is Si they also hinder any O from bonding to C or H. The density is an input. So fast a quench leaves far more dangling bonds than a real film has, and the composition may really crystallise or unmix. VASP then calculated the cells in r²SCAN+rVV10 at one k-point, without spin. A cell counts as relaxed if no force is over 0.15 eV/Å. A learned potential proposes how the ions follow a strain or a field, and directions in which it slides are pinned. That can leave one cell's modulus a fifth too high. The moduli are Voigt's averages, an upper bound. Neighbours are counted within 0.4 Å of the sum of their covalent radii but not across four-membered rings, and their means are over the atoms other than hydrogen. The mean bond length averages each kind of bond's median, and leaves out bonds to hydrogen. The formation energy is from the elements' crystals and molecules, whose runs had their own cutoff and k-meshes, with no correction. The electrons' responses are plain r²SCAN's. The spectrum is of independent electrons on a finer mesh, with the empty bands raised by HSE06's shift. The index is at 633 nm, from ε∞ in a finite field, with that spectrum's dispersion. A defect's absorption can pull a cell's index below √ε∞.", "check_against_measurements": {"summary": "Against measurements on deposited films, at their measured densities, this method's mean error, and its root-mean-square error in a change, were: Young's modulus 15% high and 31% (9 cases, and 4 with no value); index 31% high and 76% (10 cases, and 7 with no value); dielectric constant κ 4% low and 23% (13 cases, and 1 with no value). Over amorphous materials of all sorts, they were 1% high and 2% for 50 bond lengths, and 1% high and 13% for 53 coordination numbers. The index did no better than predicting no change. No formation energy or thermal conductivity was compared.", "properties": {"Young's modulus": {"bar": "missed, with an error in a change of 31%, against a bar of 22% and 143% for predicting no change", "least_change_taken_as_resolved": "37%"}, "dielectric constant κ": {"bar": "missed, with an error in a change of 23%, against a bar of 15% and 40% for predicting no change", "least_change_taken_as_resolved": "27%"}, "mean bond length": {"bar": "missed, with an error in a change of 2.7% among films, against a bar of 2% and 22% for predicting no change", "least_change_taken_as_resolved": "4%"}, "mean coordination number": {"bar": "missed, with an error in a change of 13% (15% among films), against a bar of 10% and 69% for predicting no change", "least_change_taken_as_resolved": "17%"}}, "failed": {"refractive index": "an error in a change of 76%, against a bar of 3.5% and 18% for predicting no change"}}, "atoms_in_the_cell": {"C": 79, "H": 70}, "density_g_per_cm3": 1.947, "youngs_modulus_gpa": 178.254, "mean_coordination": 3.62, "mean_bond_length_angstrom": 1.495, "formation_energy_ev_per_atom": 0.092, "pressure_gpa": 11.737, "bulk_modulus_gpa": 134.889, "shear_modulus_gpa": 69.644, "hse06_gap_between_levels_at_gamma_ev": 0.636, "failures": ["It gave no response to a field. The electrons didn't reach self-consistency."], "structure_from_the_learned_potential": {"cubic_cell_side_angstrom": 9.544, "positions_angstrom": {"C": [[2.355, 2.384, 2.469], [8.888, 0.247, 9.091], [8.914, 4.022, 5.954], [7.39, 6.246, 3.177], [5.593, 5.834, 6.345], [7.7, 1.253, 2.722], [8.739, 1.101, 5.414], [1.633, 2.584, 7.457], [9.039, 7.081, 6.53], [5.925, 4.46, 8.934], [2.916, 0.541, 0.87], [4.003, 1.849, 7.588], [1.836, 0.732, 5.694], [2.634, 4.952, 3.167], [8.468, 0.345, 7.678], [6.946, 0.75, 3.799], [3.068, 8.337, 6.683], [4.732, 4.541, 8.36], [3.256, 6.012, 7.261], [8.508, 5.256, 1.097], [8.753, 6.338, 5.235], [6.236, 3.48, 0.431], [7.252, 1.167, 1.424], [0.032, 1.548, 4.354], [2.862, 6.902, 6.186], [2.242, 8.51, 7.919], [9.253, 8.036, 3.52], [5.334, 1.871, 8.293], [8.979, 1.928, 3.045], [6.555, 4.733, 5.935], [1.377, 1.399, 4.506], [8.41, 5.96, 7.344], [4.472, 5.451, 7.279], [5.331, 9.219, 5.917], [0.847, 7.126, 3.042], [6.645, 0.049, 6.138], [2.783, 2.052, 1.074], [7.23, 9.343, 7.384], [1.536, 9.359, 0.833], [2.721, 5.004, 9.494], [2.664, 9.232, 5.593], [5.802, 1.029, 1.107], [8.15, 1.411, 0.278], [1.77, 3.731, 2.76], [6.173, 3.794, 4.748], [8.574, 8.434, 0.058], [8.137, 7.17, 4.145], [6.53, 8.497, 8.337], [5.677, 0.098, 3.473], [2.319, 6.026, 8.431], [3.518, 3.819, 8.927], [7.197, 8.009, 9.425], [2.247, 1.391, 3.363], [2.181, 7.483, 8.93], [3.961, 2.894, 0.604], [1.216, 1.105, 6.974], [5.313, 2.27, 0.236], [3.846, 4.653, 4.064], [3.448, 9.026, 4.379], [2.995, 2.817, 7.958], [3.325, 3.816, 5.19], [2.806, 0.024, 3.166], [7.414, 0.708, 5.109], [5.163, 8.225, 8.09], [5.186, 4.123, 3.611], [4.563, 8.588, 6.92], [1.783, 7.86, 0.692], [9.251, 0.935, 6.705], [0.83, 0.448, 9.236], [1.515, 0.107, 8.018], [1.734, 7.057, 1.844], [4.961, 0.777, 2.323], [3.619, 5.725, 0.953], [4.752, 0.161, 4.661], [7.754, 6.432, 1.72], [8.018, 5.212, 6.034], [2.862, 6.107, 2.169], [6.645, 7.068, 0.882], [3.724, 9.525, 1.995]], "H": [[0.098, 5.86, 4.832], [1.818, 6.781, 5.911], [7.275, 3.249, 0.347], [9.101, 5.373, 7.947], [5.622, 4.805, 2.896], [1.324, 5.76, 8.054], [6.175, 6.568, 6.895], [0.877, 2.993, 8.136], [3.113, 2.809, 4.859], [8.633, 3.258, 6.676], [3.546, 6.767, 2.741], [8.514, 7.183, 1.764], [1.112, 4.02, 1.941], [7.419, 7.846, 4.605], [5.861, 8.584, 3.221], [8.756, 3.005, 3.032], [6.544, 4.032, 6.77], [4.495, 5.167, 1.24], [6.12, 3.873, 1.438], [7.087, 3.462, 4.262], [6.003, 6.329, 0.412], [7.63, 6.328, 7.996], [5.8, 2.879, 5.212], [8.84, 8.465, 1.101], [4.016, 8.495, 1.765], [8.196, 5.017, 0.095], [1.999, 5.395, 3.929], [7.586, 1.864, 9.019], [5.068, 3.179, 3.091], [8.917, 3.584, 4.966], [7.586, 5.217, 3.465], [3.448, 6.744, 5.303], [0.384, 4.348, 6.162], [3.672, 7.977, 4.186], [6.041, 2.483, 7.732], [0.021, 5.51, 1.028], [1.531, 7.088, 3.894], [4.163, 3.554, 1.432], [0.982, 0.015, 1.742], [6.323, 6.405, 3.337], [8.433, 7.966, 6.558], [4.589, 7.726, 8.849], [0.433, 6.11, 3.053], [1.94, 2.42, 0.487], [9.269, 7.715, 9.143], [1.953, 8.93, 3.006], [1.492, 3.177, 6.557], [4.023, 3.765, 6.007], [5.664, 0.17, 0.454], [4.092, 5.635, 4.449], [5.979, 7.624, 1.559], [5.705, 0.874, 8.233], [4.639, 1.731, 2.727], [1.11, 3.594, 3.613], [0.936, 1.517, 9.362], [0.171, 1.792, 2.263], [6.721, 5.056, 8.533], [8.911, 2.148, 0.544], [4.529, 1.236, 4.785], [2.409, 4.255, 5.576], [4.171, 1.839, 6.507], [1.82, 4.653, 0.448], [8.836, 8.725, 2.792], [3.539, 0.871, 7.731], [3.999, 6.624, 0.481], [3.414, 0.343, 9.473], [0.5, 7.385, 6.781], [8.421, 4.352, 1.696], [0.11, 8.666, 4.314], [5.245, 6.401, 5.489]]}}, "structure_relaxed_by_dft": {"cubic_cell_side_angstrom": 9.544, "positions_angstrom": {"C": [[2.329, 2.39, 2.465], [8.884, 0.238, 9.092], [8.95, 4.033, 5.897], [7.403, 6.243, 3.202], [5.616, 5.827, 6.361], [7.68, 1.274, 2.725], [8.718, 1.135, 5.429], [1.627, 2.643, 7.405], [9.081, 7.047, 6.55], [5.935, 4.455, 8.941], [2.904, 0.55, 0.875], [3.938, 1.842, 7.618], [1.811, 0.717, 5.685], [2.655, 4.966, 3.162], [8.448, 0.34, 7.681], [6.932, 0.774, 3.803], [3.047, 8.327, 6.676], [4.738, 4.544, 8.376], [3.261, 6.011, 7.265], [8.52, 5.255, 1.106], [8.769, 6.347, 5.239], [6.25, 3.466, 0.426], [7.244, 1.166, 1.423], [0.015, 1.577, 4.356], [2.869, 6.892, 6.176], [2.221, 8.494, 7.912], [9.251, 8.052, 3.534], [5.289, 1.856, 8.291], [8.959, 1.964, 3.053], [6.574, 4.721, 5.938], [1.354, 1.399, 4.496], [8.444, 5.916, 7.35], [4.482, 5.461, 7.298], [5.319, 9.224, 5.921], [0.852, 7.138, 3.072], [6.636, 0.035, 6.133], [2.781, 2.064, 1.081], [7.225, 9.322, 7.388], [1.519, 9.374, 0.83], [2.728, 5.011, 9.505], [2.643, 9.226, 5.585], [5.791, 1.02, 1.1], [8.14, 1.409, 0.267], [1.762, 3.747, 2.781], [6.19, 3.782, 4.75], [8.581, 8.414, 0.037], [8.14, 7.186, 4.166], [6.513, 8.486, 8.344], [5.666, 0.093, 3.478], [2.315, 6.014, 8.427], [3.526, 3.823, 8.959], [7.187, 7.998, 9.431], [2.221, 1.39, 3.355], [2.171, 7.481, 8.927], [3.967, 2.902, 0.621], [1.187, 1.09, 6.965], [5.315, 2.265, 0.239], [3.882, 4.659, 4.048], [3.442, 9.035, 4.374], [2.972, 2.864, 7.948], [3.362, 3.833, 5.185], [2.792, 0.024, 3.162], [7.396, 0.726, 5.117], [5.131, 8.237, 8.106], [5.218, 4.107, 3.596], [4.539, 8.597, 6.93], [1.767, 7.865, 0.697], [9.231, 0.955, 6.709], [0.82, 0.461, 9.228], [1.508, 0.111, 8.004], [1.733, 7.076, 1.85], [4.954, 0.765, 2.321], [3.628, 5.744, 0.95], [4.739, 0.179, 4.658], [7.759, 6.427, 1.739], [8.039, 5.204, 6.026], [2.878, 6.123, 2.171], [6.645, 7.063, 0.909], [3.712, 9.523, 1.994]], "H": [[0.099, 5.864, 4.802], [1.833, 6.736, 5.878], [7.294, 3.245, 0.338], [9.114, 5.298, 7.952], [5.667, 4.785, 2.879], [1.321, 5.731, 8.051], [6.214, 6.547, 6.923], [0.84, 3.136, 7.987], [3.103, 2.838, 4.838], [8.685, 3.242, 6.596], [3.561, 6.777, 2.753], [8.516, 7.179, 1.783], [1.073, 4.048, 1.99], [7.414, 7.858, 4.625], [5.866, 8.574, 3.245], [8.74, 3.045, 3.047], [6.576, 4.019, 6.777], [4.508, 5.185, 1.235], [6.156, 3.858, 1.44], [7.111, 3.439, 4.279], [5.999, 6.319, 0.451], [7.665, 6.294, 8.001], [5.801, 2.869, 5.209], [8.889, 8.404, 1.069], [3.997, 8.489, 1.762], [8.179, 5.005, 0.113], [2.037, 5.42, 3.934], [7.557, 1.836, 9.005], [5.096, 3.157, 3.083], [8.945, 3.644, 4.884], [7.618, 5.216, 3.498], [3.482, 6.73, 5.308], [0.421, 4.367, 6.104], [3.673, 7.986, 4.181], [5.988, 2.454, 7.703], [0.032, 5.518, 1.007], [1.525, 7.105, 3.933], [4.174, 3.556, 1.458], [0.959, 0.037, 1.738], [6.332, 6.39, 3.364], [8.467, 7.929, 6.61], [4.546, 7.763, 8.879], [0.427, 6.125, 3.054], [1.949, 2.436, 0.474], [9.243, 7.692, 9.072], [1.953, 8.908, 2.995], [1.568, 3.064, 6.406], [4.078, 3.733, 5.985], [5.654, 0.158, 0.451], [4.144, 5.642, 4.426], [5.985, 7.634, 1.583], [5.645, 0.85, 8.223], [4.627, 1.72, 2.726], [1.138, 3.605, 3.662], [0.93, 1.537, 9.331], [0.158, 1.838, 2.269], [6.728, 5.06, 8.545], [8.897, 2.163, 0.511], [4.521, 1.258, 4.775], [2.478, 4.312, 5.598], [4.045, 1.699, 6.541], [1.825, 4.657, 0.46], [8.832, 8.719, 2.783], [3.4, 0.895, 7.876], [4.009, 6.644, 0.476], [3.415, 0.352, 9.484], [0.543, 7.355, 6.799], [8.451, 4.355, 1.716], [0.089, 8.702, 4.321], [5.279, 6.42, 5.514]]}}, "run_times": ["melt and quenches on learned NEPs in LAMMPS, and an anneal on PET-MAD-S 1.6, 6 runs (149 atoms): 6,133 to 12,283 s each on 4 vCPUs (AMD EPYC, Intel Xeon).", "r²SCAN+rVV10 relaxation in VASP, 5 runs (149 atoms): 348 to 830 s each on 16 vCPUs (AMD EPYC, Intel Xeon).", "a step, with no result, 4 runs: 49 to 3,707 s each on 16 vCPUs (AMD EPYC, Intel Xeon).", "r²SCAN+rVV10 elastic constants in VASP, 5 runs (149 atoms): 849 to 3,206 s each on 16 vCPUs (AMD EPYC, Intel Xeon).", "HSE06 levels in VASP, 4 runs (149 atoms): 96 to 643 s each on 16 vCPUs (AMD EPYC).", "r²SCAN optical spectrum in VASP, 4 runs (149 atoms): 240 to 1,058 s each on 16 vCPUs (AMD EPYC, Intel Xeon)."]}